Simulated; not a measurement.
{"material": "amorphous SiO₂/largely crystalline HfO₂ with an oxide layer of 75% Sr and 25% Nd", "family": "dipole layers between amorphous silica and largely crystalline hafnia", "design": {"dopant": "Nd", "codopant": "Sr", "share": 75}, "added_cations_1e14_per_cm2": {"Nd": 1.81, "Sr": 5.44}, "method": "Learned potentials made this structure. NEP89 quenched the two films, and PET-MAD relaxed them, and then, with every mass set to 25 u, melted the middle of the stack at 5000 K, held it at 3200 K for 4.5 ps, cooled it to 1400 K in 9 ps and then to 100 K, and relaxed it. r²SCAN in our DFT code at 500 eV (PAW, Γ point, dipole correction) then relaxed it for up to 12 steps, towards 0.12 eV/Å. Atoms tagged 0 stayed where the potentials put them, and those tagged 2 moved as one body. The undoped stacks' and crystalline oxides' values were calculated beforehand in our DFT code, with the same PAW files. A threshold shift is the vacuum step of a blank, which is the same stack with a layer of HfO₂, less this stack's. The learned potential is poor for open 4f shells, so it melted La in place of Nd, and only the DFT relaxation tells the two apart. There Nd is trivalent, with its 4f electrons held in the core, so their levels are left out of the gap.", "check_against_measurements": "This method missed its check: for six elements, differences between mean shifts were 0.32 V off, where 0.25 was allowed and predicting no change gives 0.44. That supports a large change's direction, and not its size. The other quantities are unchecked. No measured shift was compared for Nd. Measured with Sr alone, in other stacks: the most negative of five caps of unknown dose (Kirsch et al., Applied Physics Letters, 2008), whose shifts were 0.25 to 0.6 V in size (Sivasubramani et al., VLSI Symposium 2007).", "limits": "There is no silicon channel, gate metal or fixed charge, and the layer was put at the interface by hand. The potentials have no explicit long-range electrostatics. PET-MAD's energies favour large dipoles more than r²SCAN's do, so it probably exaggerates differences between layers. The slab's free faces can set its gap. The melt's height is fixed by an assumed volume for each oxide, which the added thickness mostly repeats.", "note": "This is one small glass. Its step scatters from glass to glass by 0.6 to 1.2 V, depending on the layer, so only the mean of many is a prediction. A state's shares are as our DFT code divides it among the atoms, and another division would give other shares.", "caution": "Some of these results are doubtful; see the notes after them.", "zero_of_the_shifts": "The blank only adds HfO₂ to HfO₂, which should shift nothing, yet its vacuum step lies 0.26 ± 0.05 V from that of the stack with no layer, for an unknown cause. So the zero of these shifts is unsure by about that much, and those from the blank were mostly more negative than the measured ones.", "threshold_shift_of_all_cells_V": {"mean": -0.955, "standard_error": 0.083, "cells": 128, "mean_from_the_stack_with_no_layer": -0.69}, "r2SCAN": {"vacuum_step_hafnia_less_silica_eV": -0.169, "slab_gap_eV": 3.645, "highest_filled_state_shares": {"O": 0.94, "Si": 0.0, "Hf": 0.06, "Sr": 0.0, "Nd": 0.0}, "lowest_empty_state_shares": {"O": 0.43, "Si": 0.01, "Hf": 0.54, "Sr": 0.02, "Nd": 0.01}, "threshold_shift_V": -0.605, "largest_force_left_eV_per_angstrom": 0.098, "dopants": {"Nd": {"effective_coordination_number": 5.14, "oxygen_bond_angstrom": 2.377, "share_of_its_oxygens_on_Si": 0.25, "share_of_its_oxygens_on_Hf": 0.83}, "Sr": {"effective_coordination_number": 4.84, "oxygen_bond_angstrom": 2.476, "share_of_its_oxygens_on_Si": 0.72, "share_of_its_oxygens_on_Hf": 0.6}}, "Si_O_Si_bridges": 39, "oxygens_on_one_Si": 18, "O_O_bonds": 0}, "structure_from_the_learned_potentials": {"cell_angstrom": [10.5, 10.5, 29.0], "elements": "O O O O O O Si O O O O Si O Si O O O O O O Si Si O O O Si O O Si Si O O Si O O O Si Si O O O Si O Si O Si O O O O O Si Si Si O O Si Si O Si O Si O Si O O O Si O O O Si O O O Hf O O O Hf Hf Hf O O O Hf Hf O O O O O O O O O O O Hf O O Hf O Hf O Hf O O Hf Hf O O Hf O O Hf Hf Hf O O O O O Hf Hf Hf O O O O O O Hf O O O Hf Hf O O Hf Hf O O Sr O Sr Sr O Nd O O O O O Sr Nd Sr Sr O O", "tags": "10001101011011010100010001101011110100110100101110011000110110110010001012112222121121221212222111111221211221212112211222212111121221121112221211111111111111111", "positions_angstrom": [[2.756, 1.844, 13.116], [0.661, 9.747, 8.057], [6.392, 0.08, 5.792], [7.056, 6.276, 7.682], [10.482, 2.15, 16.788], [6.84, 4.025, 9.536], [3.548, 4.322, 8.304], [1.055, 0.489, 14.791], [1.014, 5.761, 5.434], [0.707, 10.366, 10.415], [9.716, 9.62, 12.348], [2.032, 4.522, 5.733], [4.632, 7.065, 10.965], [6.703, 10.135, 9.655], [0.21, 8.219, 5.939], [8.758, 2.223, 9.399], [8.786, 9.761, 6.782], [3.519, 5.27, 9.578], [6.623, 9.384, 8.206], [3.448, 2.837, 8.951], [7.683, 5.137, 8.612], [4.105, 8.567, 10.747], [4.848, 4.446, 7.334], [6.923, 8.059, 5.856], [3.56, 4.6, 5.081], [10.125, 6.538, 9.416], [4.603, 4.502, 11.943], [0.083, 6.417, 7.845], [1.759, 9.768, 9.265], [8.781, 2.547, 7.806], [8.227, 9.883, 10.252], [2.472, 6.017, 11.953], [4.615, 9.542, 13.466], [2.686, 8.542, 9.851], [0.452, 0.403, 5.678], [0.036, 6.749, 12.678], [10.4, 6.648, 6.235], [6.131, 1.59, 6.359], [0.596, 5.59, 10.281], [5.065, 8.114, 14.056], [1.228, 3.154, 5.284], [0.875, 5.625, 11.922], [7.602, 1.926, 6.918], [0.953, 1.858, 6.245], [10.144, 8.07, 9.992], [5.069, 4.354, 5.728], [8.621, 5.974, 9.63], [5.421, 9.428, 10.359], [7.533, 2.597, 11.819], [2.431, 1.623, 6.854], [10.278, 2.245, 7.299], [2.545, 1.006, 14.474], [7.346, 2.581, 10.252], [3.51, 1.493, 8.046], [5.62, 2.829, 5.407], [5.017, 1.381, 7.513], [9.739, 9.452, 10.775], [8.932, 2.153, 16.26], [8.871, 6.285, 5.749], [3.848, 5.645, 11.146], [0.529, 4.166, 12.516], [7.275, 6.494, 6.09], [8.457, 3.305, 15.24], [1.245, 7.108, 16.224], [2.263, 4.556, 7.345], [8.531, 4.134, 7.674], [6.454, 1.243, 9.784], [10.399, 9.663, 6.611], [6.222, 5.468, 5.335], [3.064, 0.186, 8.856], [1.791, 6.941, 17.763], [7.186, 9.444, 6.671], [8.098, 2.462, 17.629], [3.971, 10.185, 23.907], [1.814, 0.167, 17.69], [4.673, 6.498, 15.203], [9.208, 2.538, 21.905], [7.468, 7.745, 23.861], [7.473, 10.187, 23.91], [5.719, 3.786, 23.489], [5.811, 0.462, 19.639], [7.47, 1.127, 22.384], [0.398, 5.868, 15.692], [7.653, 1.126, 20.307], [3.969, 2.492, 23.856], [9.074, 9.152, 19.819], [3.974, 6.372, 22.383], [9.22, 0.008, 22.096], [6.494, 5.464, 15.176], [3.968, 4.935, 23.915], [5.056, 0.265, 17.765], [2.214, 2.532, 21.904], [0.474, 4.932, 23.919], [9.216, 7.786, 21.904], [5.722, 0.009, 22.092], [9.516, 0.088, 18.466], [7.296, 6.082, 20.317], [5.737, 2.86, 16.101], [2.098, 10.478, 19.62], [5.704, 0.176, 13.308], [0.5, 6.235, 20.303], [5.723, 9.037, 23.482], [5.716, 2.535, 21.901], [4.456, 2.118, 17.362], [7.469, 4.937, 23.919], [9.202, 2.253, 19.402], [7.979, 3.761, 19.89], [0.464, 2.49, 23.86], [9.218, 3.787, 23.494], [5.873, 4.101, 20.08], [5.722, 5.256, 22.099], [3.867, 0.889, 20.303], [7.47, 6.375, 22.389], [3.821, 6.528, 20.263], [3.389, 10.08, 14.456], [2.224, 9.034, 23.482], [0.474, 6.369, 22.387], [9.139, 5.533, 19.416], [0.451, 8.562, 16.078], [2.23, 7.781, 21.897], [7.463, 2.494, 23.862], [3.978, 7.743, 23.855], [9.222, 5.26, 22.107], [2.045, 3.365, 19.98], [3.97, 1.123, 22.382], [0.094, 10.496, 16.65], [2.599, 7.334, 15.3], [2.745, 2.899, 18.206], [9.063, 7.541, 18.88], [0.479, 7.74, 23.854], [3.734, 4.732, 14.991], [2.222, 5.254, 22.097], [9.221, 9.038, 23.487], [3.363, 8.938, 19.246], [8.63, 5.241, 17.541], [0.472, 10.181, 23.912], [7.053, 4.339, 16.761], [2.082, 7.377, 19.711], [5.674, 2.395, 19.0], [2.218, 0.006, 22.093], [0.469, 1.122, 22.386], [2.22, 3.786, 23.489], [6.969, 9.277, 19.61], [5.723, 7.784, 21.897], [8.014, 0.668, 13.287], [0.743, 9.056, 20.022], [1.257, 8.656, 13.461], [3.502, 9.161, 16.771], [0.089, 3.862, 19.363], [4.859, 3.212, 13.825], [3.242, 1.878, 15.653], [3.882, 3.975, 20.363], [4.964, 7.291, 16.933], [3.616, 9.224, 12.156], [0.726, 1.491, 20.215], [1.393, 2.397, 11.274], [5.692, 7.366, 19.11], [1.631, 3.872, 16.201], [9.148, 5.366, 14.126], [5.82, 4.934, 18.263], [8.818, 0.636, 15.659]]}, "structure_after_r2SCAN": {"cell_angstrom": [10.5, 10.5, 29.0], "elements": "O O O O O O Si O O O O Si O Si O O O O O O Si Si O O O Si O O Si Si O O Si O O O Si Si O O O Si O Si O Si O O O O O Si Si Si O O Si Si O Si O Si O Si O O O Si O O O Si O O O Hf O O O Hf Hf Hf O O O Hf Hf O O O O O O O O O O O Hf O O Hf O Hf O Hf O O Hf Hf O O Hf O O Hf Hf Hf O O O O O Hf Hf Hf O O O O O O Hf O O O Hf Hf O O Hf Hf O O Sr O Sr Sr O Nd O O O O O Sr Nd Sr Sr O O", "tags": "10001101011011010100010001101011110100110100101110011000110110110010001012112222121121221212222111111221211221212112211222212111121221121112221211111111111111111", "positions_angstrom": [[2.86, 1.776, 12.945], [0.661, 9.747, 8.057], [6.392, 0.08, 5.792], [7.056, 6.276, 7.682], [10.529, 2.082, 16.614], [6.819, 4.029, 9.512], [3.548, 4.322, 8.304], [1.059, 0.504, 14.574], [1.014, 5.761, 5.434], [0.724, 10.321, 10.416], [9.682, 9.577, 12.32], [2.032, 4.522, 5.733], [4.67, 7.052, 10.936], [6.715, 10.14, 9.646], [0.21, 8.219, 5.939], [8.74, 2.236, 9.401], [8.786, 9.761, 6.782], [3.518, 5.293, 9.549], [6.623, 9.384, 8.206], [3.448, 2.837, 8.951], [7.683, 5.137, 8.612], [4.132, 8.547, 10.71], [4.848, 4.446, 7.334], [6.923, 8.059, 5.856], [3.56, 4.6, 5.081], [10.135, 6.514, 9.417], [4.625, 4.481, 11.876], [0.083, 6.417, 7.845], [1.77, 9.743, 9.256], [8.781, 2.547, 7.806], [8.248, 9.897, 10.203], [2.492, 6.046, 11.911], [4.637, 9.566, 13.398], [2.717, 8.516, 9.798], [0.452, 0.403, 5.678], [0.022, 6.714, 12.588], [10.4, 6.648, 6.235], [6.131, 1.59, 6.359], [0.623, 5.555, 10.24], [5.16, 8.148, 13.948], [1.228, 3.154, 5.284], [0.906, 5.594, 11.886], [7.602, 1.926, 6.918], [0.953, 1.858, 6.245], [10.144, 8.052, 9.964], [5.069, 4.354, 5.728], [8.629, 5.958, 9.631], [5.454, 9.414, 10.352], [7.447, 2.613, 11.806], [2.431, 1.623, 6.854], [10.278, 2.245, 7.299], [2.569, 0.978, 14.32], [7.311, 2.59, 10.236], [3.51, 1.493, 8.046], [5.62, 2.829, 5.407], [5.017, 1.381, 7.513], [9.737, 9.426, 10.753], [8.985, 2.099, 16.083], [8.871, 6.285, 5.749], [3.867, 5.641, 11.12], [0.61, 4.126, 12.466], [7.275, 6.494, 6.09], [8.508, 3.233, 15.045], [1.302, 7.064, 16.009], [2.263, 4.556, 7.345], [8.531, 4.134, 7.674], [6.442, 1.244, 9.757], [10.399, 9.663, 6.611], [6.222, 5.468, 5.335], [3.064, 0.186, 8.856], [1.845, 6.927, 17.545], [7.186, 9.444, 6.671], [8.132, 2.396, 17.44], [3.99, 10.054, 23.688], [1.86, 0.076, 17.489], [4.74, 6.424, 15.015], [9.226, 2.407, 21.686], [7.486, 7.614, 23.642], [7.492, 10.056, 23.69], [5.737, 3.655, 23.27], [5.824, 0.34, 19.408], [7.489, 0.996, 22.165], [0.433, 5.828, 15.519], [7.679, 0.976, 20.084], [3.988, 2.361, 23.637], [9.075, 9.05, 19.608], [3.992, 6.241, 22.164], [9.239, -0.123, 21.876], [6.56, 5.403, 14.99], [3.987, 4.804, 23.696], [5.058, 0.2, 17.536], [2.232, 2.401, 21.685], [0.492, 4.801, 23.7], [9.234, 7.655, 21.684], [5.741, -0.122, 21.873], [9.547, -0.025, 18.254], [7.299, 5.98, 20.09], [5.783, 2.762, 15.88], [2.126, 10.376, 19.424], [5.646, 0.283, 13.246], [0.553, 6.106, 20.083], [5.742, 8.906, 23.262], [5.735, 2.404, 21.682], [4.491, 2.06, 17.176], [7.487, 4.806, 23.7], [9.222, 2.144, 19.219], [7.998, 3.653, 19.706], [0.482, 2.359, 23.64], [9.236, 3.656, 23.274], [5.891, 3.989, 19.882], [5.741, 5.125, 21.88], [3.886, 0.8, 20.084], [7.489, 6.244, 22.17], [3.841, 6.401, 20.045], [3.393, 10.044, 14.386], [2.243, 8.903, 23.263], [0.493, 6.238, 22.167], [9.166, 5.419, 19.211], [0.517, 8.521, 15.835], [2.248, 7.65, 21.678], [7.482, 2.363, 23.643], [3.996, 7.612, 23.636], [9.24, 5.129, 21.888], [2.063, 3.281, 19.784], [3.989, 0.992, 22.162], [0.131, 10.43, 16.465], [2.658, 7.267, 15.083], [2.774, 2.844, 18.01], [9.117, 7.437, 18.692], [0.498, 7.609, 23.634], [3.792, 4.67, 14.86], [2.241, 5.123, 21.877], [9.24, 8.908, 23.268], [3.425, 8.843, 19.082], [8.651, 5.149, 17.341], [0.49, 10.05, 23.693], [7.067, 4.249, 16.579], [2.109, 7.287, 19.51], [5.715, 2.286, 18.798], [2.237, -0.125, 21.874], [0.488, 0.991, 22.167], [2.238, 3.655, 23.27], [6.955, 9.142, 19.347], [5.742, 7.654, 21.678], [7.999, 0.669, 13.235], [0.772, 8.953, 19.82], [1.298, 8.623, 13.32], [3.561, 9.036, 16.628], [0.092, 3.76, 19.149], [4.853, 3.076, 13.685], [3.266, 1.889, 15.458], [3.907, 3.842, 20.193], [5.007, 7.163, 16.76], [3.629, 9.228, 12.092], [0.743, 1.38, 20.002], [1.414, 2.369, 11.207], [5.689, 7.23, 18.947], [1.662, 3.838, 16.008], [9.087, 5.405, 14.063], [5.82, 4.829, 18.064], [8.85, 0.576, 15.504]]}, "notes_on_the_results": {"known_limit": "Where our DFT code holds a lanthanide's 4f shell in the core, it uses pslibrary's PAW files with an added f projector. That projector was set by agreement with VASP, so a repeat in VASP isn't wholly independent. "}, "run_times": ["melt and quench of 2 cells with the learned potential PET-MAD, 64 runs (161 atoms): 1,930 to 5,712 s each on 4 vCPUs (AMD EPYC, Intel Xeon).", "r²SCAN relaxation in our DFT code, 128 runs (161 atoms): 146 to 1,354 s each on 16 vCPUs (AMD EPYC, Intel Xeon).", "HSE06 single point in our DFT code, 4 runs (161 atoms): 535 to 1,103 s each on 16 vCPUs (AMD EPYC, Intel Xeon)."]}